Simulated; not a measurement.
{"formula": "Ca4PdN2", "space_group": "Cmcm", "property": "self-trapping of a carrier as a small polaron", "of": {"carrier": "electron"}, "method": {"name": "r²SCAN supercell at one k-point, searched from several distortions in PBEsol, with the carrier's self-interaction avoided by taking its energy from an orbital of the distorted, neutral cell and its forces from a run with a twentieth of it", "program": "VASP 6.6.1, with our DFT code for the permittivities", "known_error": "In 34 cases in oxides and halides, of which only three were free holes, it agreed with measurement on whether a carrier traps itself."}, "notes": ["A starting distortion around a single atom was calculated for Ca and Pd, and for no other element.", "Only a few of the crystal's bonds and sites were distorted, so a trap elsewhere isn't ruled out."], "structure": {"cell": {"a": 3.675, "b": 12.082, "c": 12.311}, "sites": [["Ca", "4a", 0, 0, 0], ["Ca", "4c", 0, 0.4398, 0.25], ["Ca", "8f", 0, 0.2617, 0.5999], ["Pd", "4c", 0, 0.1223, 0.25], ["N", "8f", 0, 0.3637, 0.0697]], "relaxed_in": "r²SCAN", "starting_structure": "a calculated one from the Alexandria database"}, "values": {"trapping_energy_eV": 0.0}, "ground_state": {"method": "r²SCAN", "program": "our DFT code", "energy_above_hull_meV_per_atom": 66, "magnetic_order": "none"}, "notes_on_the_results": {"notes": ["The supercell has 70 atoms, and its images lie 11.0 Å apart. In that cell, at one mean-value k-point, away from Γ, VASP relaxed three starting distortions with PBEsol, in which none bound the electron, and then the likeliest of them with r²SCAN. In r²SCAN, at that k-point, the undistorted cell's lowest empty orbital is 43% on N, 37% on Ca and 20% on Pd, counting only what lies within spheres about the atoms, which would miss much of it if it is s-like.", "No self-trapped electron was found. From the likeliest starting structure it spread too far to count as localised in both functionals, even when the forces that it exerts on the atoms were artificially increased. So the trapping energy is given as 0. A large polaron, wider than the cell, isn't ruled out.", "The remaining notes are on the crystal's structure and ground state.", "At its size, the gap in r²SCAN is typically 20 to 40% too narrow, by our tests, and can be under half the real one."]}, "run_times": {"this_property": ["Our DFT code, r²SCAN single point (14 atoms, 40 k-points): 12 s on 4 vCPUs (Intel Xeon).", "Our DFT code, r²SCAN DFPT Γ-point phonons, permittivity and Born charges with their ground state (14 atoms, 80 k-points, 270-point k-mesh for the density and further k-points of its own for the field's response): 3.0 min on 16 vCPUs (Intel Xeon)."]}}